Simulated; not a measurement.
{"formula": "NiFe2O4", "space_group": "Imma", "property": "the band gap in the modified Becke–Johnson potential, a semilocal stand-in for a hybrid", "method": {"name": "the mBJ potential, starting from the crystal as relaxed in r²SCAN+U (U = 2.4 eV on Ni and 2.5 eV on Fe)", "program": "VASP 6.6.1", "run_in": "mBJ", "in_general": "Tran and Blaha's potential (2009) is made for gaps. It is self-consistent on the ground state's structure and magnetic order, without spin–orbit coupling. In our tests against measured gaps, it erred by 0.2 eV without bias for 29 common s–p semiconductors, where r²SCAN was 0.55 too low. mBJ averaged 0.7 too low for wide-gap insulators, 0.4 for empty d shells and 1.3 for copper(I). Open d shells can be far off. VASP gives the potential and its levels, and our own scripts find the band edges.", "caveats": ["The authors of mBJ fitted its two parameters to the measured band gaps of 23 solids, and this crystal may have been among them.", "The real crystal is a cubic inverse spinel, with Ni and Fe mixed on the octahedral sites. This is an ordered model of it, in Imma, whose a and b axes lie at 45° to the cube's."]}, "structure": {"cell": {"a": 5.931, "b": 5.904, "c": 8.333}, "sites": [["Ni", "4a", 0, 0, 0], ["Fe", "4c", 0.25, 0.25, 0.25], ["Fe", "4e", 0, 0.25, 0.6211], ["O", "8h", 0, 0.0145, 0.2481], ["O", "8i", 0.2411, 0.25, 0.0095]], "relaxed_in": "r²SCAN+U (U = 2.4 eV on Ni and 2.5 eV on Fe)", "starting_structure": "a calculated one from the Materials Project"}, "values": {"band_gap_in_mBJ_in_eV": 1.83, "excess_of_the_least_direct_gap_over_the_band_gap_in_mBJ_in_eV": 0.34}, "notes_on_the_results": {"notes": ["Band gap in mBJ, by VASP, on the structure and in the magnetic order that r²SCAN+U gave: 1.83 eV, from the top of the valence bands at Γ in the majority spin to the bottom of the conduction bands at Γ in the other. The least direct gap within one spin is 2.17 eV, at the zone-boundary point k = (0, 0, 1). Here k is in the reciprocal axes of the conventional cell.", "The potential's strength c, which follows from the cell's mean of |∇ρ|/ρ, is 1.42. Becke and Johnson's own potential has c = 1.", "Band gap in r²SCAN+U itself, by our DFT code in the ground state: 1.70 eV, from the top of the valence bands at Γ in the majority spin to the bottom of the conduction bands at Γ in the other.", "Moments within atomic spheres in mBJ: Ni 1.73 μB (r²SCAN+U has 1.64), Fe 3.79 to 3.99 μB (r²SCAN+U has 3.73 to 3.96)."]}, "run_times": {"this_calculation": ["VASP, mBJ ground state and band-edge search, including its r²SCAN start (14 atoms, 4×4×4 k-mesh, spin-polarised): 9.6 min on 16 vCPUs (AMD EPYC)."]}}